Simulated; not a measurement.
{"formula": "NdIr3B2", "space_group": "P6/mmm", "property": "Mössbauer parameters", "of": {"nucleus": "193Ir"}, "method": {"name": "r²SCAN", "program": "our DFT code", "known_error": "In our tests its isomer shifts missed 7 measured ones by 0.12 mm/s on average, of a range of 2.5, but none was in an alloy."}, "notes": ["The parameters are for atoms at rest. They are calculated with harder PAW data than usual. Velocities are for the γ ray of 73 keV. The splitting has the sign of eQVzz, for the ground level's tabulated quadrupole moment Q of +751 mb (Stone, IAEA, INDC(NDS)-0833, 2021).", "The isomer shift is against Ir metal, from the density at the nucleus by a straight line that is fitted to the measured shifts of 7 sites. So few sites make the known error itself unsure, and five of them are complex ions, which we calculated in salts of our own choice. We have compared this nucleus's splitting with measurement in only one oxide, where they agreed. Any hyperfine field from the 4f moments of Nd is left out.", "Spin–orbit coupling is left out, which can move the gradients at and beside Ir. In our tests it moved some heavy elements' by next to nothing, and Bi's in Bi₂Se₃ by over half.", "In our repeats, our DFT code's and VASP's largest splittings of this nucleus differed by over a quarter in 8 of 34 crystals.", "Where the asymmetry is near 1, the signs and Vzz's axis say little.", "The remaining notes are on the crystal's structure and ground state.", "Nd is calculated as trivalent, with its 4f electrons held in the core, so their moment and levels are left out. Its PAW file is pslibrary's, regenerated with an added f projector that was set by agreement with VASP.", "The ground state's values with spin–orbit coupling are our DFT code's without it, plus the changes that VASP finds in r²SCAN, since our DFT code can't add it with our PAW files that hold 4f electrons in the core."], "values": {"sites": {"Ir": {"isomer_shift_mm_per_s": -0.01}}}, "structure": {"cell": {"a": 5.518, "c": 3.119}, "sites": [["Nd", "1a", 0, 0, 0], ["Ir", "3g", 0.5, 0, 0.5], ["B", "2c", "1/3", "2/3", 0]], "relaxed_in": "r²SCAN", "starting_structure": "a calculated one from the Materials Project"}, "ground_state": {"method": "r²SCAN", "program": "our DFT code", "energy_above_hull_meV_per_atom": 31, "magnetic_order_without_4f_moments": "none"}, "notes_on_the_results": {"notes": ["By Löwdin's projections, Ir's d orbitals hold 7.86 electrons, and dxy + dx²−y² − (dxz + dyz)/2 − dz² is +0.28, with z along the axis of Vzz. These counts move charge from anions to cations, so they compare only between sites with like neighbours, and to about 0.03 electron. A positive imbalance makes Vzz more positive, but uneven p orbitals, which aren't counted, often outweigh it."]}, "run_times": {"this_property": ["Our DFT code, r²SCAN single point with electric field gradients, 2 runs (6 atoms, 800 eV cutoff): 39 s (2,880 k-points) and 63 s (5,850 k-points) on 4 vCPUs (AMD EPYC).", "Our DFT code, r²SCAN single point (6 atoms, 1,296 k-points): 12 s on 4 vCPUs (AMD EPYC).", "Together these used 7.6 vCPU-minutes."]}}